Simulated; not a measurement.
{"formula": "CH3EuO7S", "space_group": "P4_3", "property": "magnetic ground state among collinear orders", "method": {"name": "r²SCAN+rVV10", "program": "dft", "known_error": "On compounds whose moments are Eu's in our tests, it told rightly whether a magnet has a net moment or is an antiferromagnet in 40 of 65, gave a net moment to 25 of the 51 antiferromagnets, and gave moments to all 6 that have no magnetic order. Its competing phases and elements may have used any of our builds. Put on one zero, their energies agreed within 0.13 meV per atom in nine of ten, but about one magnetic run in fifty ended in another state."}, "notes": ["The moments are spins alone, and a site's is that within a sphere whose radius is about 0.4 of its atom's shortest bond.", "A label such as O3 counts that element's sites, in the structure's order.", "r²SCAN puts Eu's filled 4f levels too high, which narrows the gap of a compound of divalent Eu or closes it, and its volume can be 5% too small. It also binds trivalent Eu too weakly, by about 0.6 eV for each Eu atom beyond its usual error, in our test against measurement.", "Beside the open 4f shell of trivalent Ce, Eu or Yb, the gap in r²SCAN+rVV10 usually opens at the 4f levels, and was 4 to 8 times too narrow in our tests on five oxides."], "caution": "Some of these results are doubtful; see the notes after them.", "values": {"magnetic_order": "ferromagnetic", "kind_of_order_is_decided_in_this_method": true, "net_moment_μB_per_formula_unit": 6.0, "magnetisation_T": 0.51, "site_moments_μB": {"Eu": 5.98, "O3": -0.03}, "list_of_orders": [{"order": "parallel spins", "energy_meV_per_magnetic_atom": 0}, {"order": "spins opposed in 1/4 of the Eu–Eu pairs at 4.83 Å, half at 6.21 Å and half at 6.91 Å", "energy_meV_per_magnetic_atom": 1.2}, {"order": "spins opposed in half of the Eu–Eu pairs at 4.83 Å, half at 6.21 Å and none at 6.91 Å", "energy_meV_per_magnetic_atom": 1.9}, {"order": "spins opposed in half of the Eu–Eu pairs at 4.83 Å, none at 6.21 Å and all at 6.91 Å", "energy_meV_per_magnetic_atom": 2.0}, {"order": "spins opposed in all of the Eu–Eu pairs at 4.83 Å, none at 6.21 Å and none at 6.91 Å", "energy_meV_per_magnetic_atom": 3.4}]}, "structure": {"cell": {"a": 6.905, "c": 11.47}, "sites": [["Eu", "4a", 0.1214, 0.3785, 0], ["H", "4a", 0.0463, 0.8725, 0.9568], ["H", "4a", 0.179, 0.6074, 0.7776], ["H", "4a", 0.3881, 0.5523, 0.8202], ["C", "4a", 0.1303, 0.8758, 0.0379], ["S", "4a", 0.2249, 0.386, 0.3114], ["O", "4a", 0.0371, 0.8221, 0.332], ["O", "4a", 0.096, 0.3852, 0.2095], ["O", "4a", 0.1101, 0.4222, 0.4172], ["O", "4a", 0.1741, 0.7183, 0.0865], ["O", "4a", 0.1986, 0.6799, 0.5769], ["O", "4a", 0.2572, 0.5832, 0.8466], ["O", "4a", 0.3746, 0.5404, 0.2982]], "relaxed_in": "r²SCAN+rVV10", "starting_structure": "a measured one from the Crystallography Open Database"}, "ground_state": {"method": "r²SCAN+rVV10", "program": "dft", "energy_above_hull_meV_per_atom": 43}, "notes_on_the_results": {"notes": ["By their coarse meshes of k-points, the list's energies can be several meV off.", "Its Eu has a moment of about 6 μB, which marks it as trivalent, or nearly so. The real trivalent ion has no moment in its ground state, since its orbital moment, which is left out here, cancels its spin. r²SCAN+rVV10 also puts its one empty majority-spin 4f level at or just above the Fermi level, which closes any real gap or makes it far too narrow.", "This is the lowest state found from nine collinear starts. The list's distances and energies, per Eu, are from rougher runs with fewer k-points, on the structure relaxed from parallel spins. With the full k-points, and relaxed only where that promised a gain, the best other state lies 1.2 meV per Eu higher. The list leaves out further states, from +2.1 up."]}}